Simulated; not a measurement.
{"formula": "Mg2CdS3", "space_group": "Fdd2", "property": "Pockels effect", "method": {"name": "r²SCAN perturbation theory for χ⁽²⁾, the Raman tensors, the Born charges and the vibrations at Γ, in a clamped cell at 0 K and at low optical frequency", "program": "The DFT code, with our own scripts for combining those by Veithen, Gonze and Ghosez's formula", "known_error": "In our tests on ten bulk crystals with gaps over 1.5 eV in r²SCAN, a main entry was typically 16% from the measured one and 0.6 to 1.3 times it, but three or four times off against films of AlN and GaN, and other entries were rougher."}, "notes": ["r is in Voigt's notation, with x, y and z along a, b and c. Symmetry gives the entries that aren't listed, and all change sign in the inverted crystal.", "Each largest value is over all polarisations of the light and directions of the field. The field's sense, which isn't given, is the one that makes r positive, and its parts' signs follow that.", "A field E changes the refractive index n by −n³rE/2.", "The remaining notes are on the crystal's structure and ground state.", "The gap in r²SCAN is typically 20 to 30% too narrow, by our tests."], "values": {"largest_r_pm_per_V": 1.33, "largest_n3r_pm_per_V": 11.6, "largest_n3r_over_the_permittivity_along_the_field_pm_per_V": 1.65, "of_the_largest_r": {"light_polarised": "at θ = 58° from z and φ = 0° from x", "field": "at θ = 48° from z and φ = 0° from x", "electrons_part_pm_per_V": 1.19, "ions_part_pm_per_V": 0.14, "clamped_permittivity_along_the_field": 7.06, "vibrations_that_give_most": [{"frequency_cm-1": 89, "part_pm_per_V": 0.14, "kinetic_energy": "40% on S, 32% on Mg and 29% on Cd"}, {"frequency_cm-1": 83, "part_pm_per_V": 0.11, "kinetic_energy": "38% on S, 31% on Cd and 31% on Mg"}, {"frequency_cm-1": 113, "part_pm_per_V": 0.1, "kinetic_energy": "40% on S, 39% on Mg and 21% on Cd"}]}, "r_pm_per_V": {"r13": -1.23, "r23": 1.18, "r42": 1.12, "r51": -1.1, "r33": -0.01}, "electrons_parts_pm_per_V": {"r13": -1.03, "r23": 1.05, "r42": 1.05, "r51": -1.04, "r33": -0.02}, "ions_parts_pm_per_V": {"r13": -0.2, "r23": 0.13, "r42": 0.07, "r51": -0.07, "r33": 0.01}, "refractive_indices_for_light_polarised": {"along a": 2.062, "along b": 2.061, "along c": 2.06}}, "structure": {"cell": {"a": 8.102, "b": 24.308, "c": 11.464}, "sites": [["Mg", "8a", 0, 0, 0], ["Mg", "8a", 0, 0, 0.4994], ["Mg", "16b", 0.0008, 0.166, 0.4989], ["Cd", "16b", 0.0007, 0.3319, 0.4992], ["S", "16b", 0.0003, 0.2464, 0.3703], ["S", "16b", 0.0077, 0.0814, 0.8751], ["S", "16b", 0.0073, 0.4171, 0.8775]], "relaxed_in": "r²SCAN", "starting_structure": "a calculated one from the Alexandria database"}, "ground_state": {"method": "r²SCAN", "program": "dft", "energy_above_hull_meV_per_atom": 21, "magnetic_order": "none"}, "notes_on_the_results": {"notes": ["The electrons' response keeps r²SCAN's own gap, which is about 3.1 eV on its k-mesh, though a mesh can miss the band edges. The cell is clamped, as above its acoustic resonances, so the part that a piezoelectric strain adds is left out.", "The product n³r is largest for about the same light and field as r.", "The ratio of n³r to the clamped permittivity along the field is largest for about the same light and field as r."]}, "run_times": {"this_property": ["r²SCAN DFPT Raman tensors and χ⁽²⁾ with their ground state (24 atoms, 9 k-points, 72-point k-mesh for the density and further k-points of its own for the field's response): 5.6 min on 16 vCPUs (Intel Xeon).", "r²SCAN DFPT Γ-point phonons, permittivity and Born charges with their ground state (24 atoms, 25 k-points, further k-points of its own for the field's response): 98 s on 16 vCPUs (AMD EPYC).", "Together these used 1.9 vCPU-hours."]}}